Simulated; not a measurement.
{"series": "The superlattice intrinsic stacking fault on (1 1 1), with a shift of 1/3[-1 -1 2] in L1₂ Al3Sc, by normal strain", "what_changes": "the normal strain", "about": "These values are gathered from the members' own records, and the series may have further members that aren't given here. A pair of members is compared in the methods that have both. The methods disagree on it if two put it in opposite orders, each by more than any stated margin, and it's otherwise too close to tell if one is within that margin. Signs are counted likewise. A percentage is null where the mean size is within the margin. Agreement between methods doesn't show that they're right.", "quantities": [{"quantity": "the fault's energy, in mJ/m²", "methods_and_checks": [{"for": ["−3% of normal strain", "+3% of normal strain"], "about": "r²SCAN relaxed a member in the DFT code, with plane waves and PAW, and any other functional is a single point on that structure, scaled to its own volume but for HSE06 and TASK. The strain lies along the normal, with the plane's lattice held, and the crystal free to shear. Every functional's energy is at r²SCAN's constant normal stress, and counts the work done against that, which is most of the strain's effect, so their agreement on it says little. This method missed its check against measurements. On 15 faults in eight ordered metals the median error was 41% (57 mJ/m²), 13 were too high, seven of them twofold or more, and only 52 of 75 pairs were in the right order. The effect of strain or of carriers hasn't been checked against measurements."}, {"for": ["none"], "about": "r²SCAN relaxed a member in the DFT code, with plane waves and PAW, and any other functional is a single point on that structure, scaled to its own volume but for HSE06 and TASK. This method missed its check against measurements. On 15 faults in eight ordered metals the median error was 41% (57 mJ/m²), 13 were too high, seven of them twofold or more, and only 52 of 75 pairs were in the right order."}], "members": [{"member": "−3% of normal strain", "r2SCAN": 160.0, "PBEsol": 187.0, "RPBE": 142.0, "LDA": 214.0}, {"member": "none", "r2SCAN": 224.0, "PBEsol": 234.0, "RPBE": 197.0, "LDA": 259.0}, {"member": "+3% of normal strain", "r2SCAN": 251.0, "PBEsol": 249.0, "RPBE": 217.0, "LDA": 270.0}], "agreement": {"margin": 2.0, "all methods": {"on_each_member's_sign": {"agree": 3, "disagree": 0}, "on_each_pair's_order": {"agree": 3, "disagree": 0}}, "PBEsol against r2SCAN": {"on_each_member's_sign": {"agree": 3, "disagree": 0}, "on_each_pair's_order": {"agree": 3, "disagree": 0}, "mean_difference": 11.7, "mean_absolute_difference_as_percent_of_the_mean_size": 6.1, "mean_absolute_difference_in_changes_between_members_as_percent_of_their_mean_size": 31.9}, "RPBE against r2SCAN": {"on_each_member's_sign": {"agree": 3, "disagree": 0}, "on_each_pair's_order": {"agree": 3, "disagree": 0}, "mean_difference": -26.3, "mean_absolute_difference_as_percent_of_the_mean_size": 12.4, "mean_absolute_difference_in_changes_between_members_as_percent_of_their_mean_size": 17.6}, "LDA against r2SCAN": {"on_each_member's_sign": {"agree": 3, "disagree": 0}, "on_each_pair's_order": {"agree": 3, "disagree": 0}, "mean_difference": 36.0, "mean_absolute_difference_as_percent_of_the_mean_size": 17.0, "mean_absolute_difference_in_changes_between_members_as_percent_of_their_mean_size": 38.5}}}]}